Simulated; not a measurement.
{"formula": "DyBO3", "space_group": "P-1", "property": "refractive index and optical absorption", "method": {"name": "r²SCAN by independent particles, moved to HSE06's gap, without excitons, local fields, phonons or spin–orbit coupling", "program": "our DFT code"}, "notes": ["Local fields, which are strong in a molecule or a molecular ion, would lower the index most along its bonds, and can halve the birefringence. The 4f electrons of Dy are held in the core, so every transition from or to them is missing, and the real crystal can absorb light below these onsets.", "The onsets share the error of HSE06's gap. In our tests on 19 crystals other than halides to which it gave over 6 eV, HSE06 missed the measured gap, mostly an edge of absorption, by 0.65 eV on average, and was usually too narrow.", "The remaining notes are on the crystal's structure and ground state.", "The measured crystal that matches it was made under high pressure, and may be only metastable at normal pressure.", "A real form can lie above another if it is made at high pressure or temperature. DFT can also misrank two forms, as r²SCAN puts rutile above anatase, and hcp Co above bcc.", "Dy is calculated as trivalent, with its 4f electrons held in the core, so their moment and levels are left out. Its PAW file is pslibrary's, regenerated with an added f projector that was set by agreement with VASP.", "The gap in r²SCAN is usually too narrow, but the 4f levels that are left out, above all Pr's and Tb's, can really lie inside a wide gap, and make the real one narrower still."], "caution": "The crystal's structure or ground state is in some doubt; see the notes after the results.", "values": {"refractive_index_at_long_wavelengths": 1.8, "electronic_permittivity": 3.23, "refractive_index_at_589_nm": 1.82, "refractive_index_at_589_nm_by_polarisation": {"at 61° from a": 1.76, "at 33° from b": 1.83, "at 31° from a": 1.86}, "birefringence_at_long_wavelengths": 0.098, "birefringence_at_589_nm": 0.102, "abbe_number": 64, "onset_of_direct_absorption_at_1_per_μm_eV": 7.5, "onset_above_band_gap_eV": 0.23, "onset_of_direct_absorption_at_10_per_μm_eV": 7.91, "direct_absorption_at_589_nm_per_μm": 0, "efficiency_of_an_ideal_solar_cell_0.5_μm_thick_by_direct_absorption_percent": 0.0}, "structure": {"cell": {"a": 6.109, "b": 6.35, "c": 6.354, "alpha": 92.3, "beta": 107.82, "gamma": 108.03}, "sites": [["Dy", "2i", 0.0542, 0.3435, 0.2712], ["Dy", "2i", 0.4396, 0.2209, 0.8189], ["B", "2i", 0.0225, 0.7863, 0.2386], ["B", "2i", 0.4853, 0.2675, 0.2793], ["O", "2i", 0.0355, 0.0243, 0.774], ["O", "2i", 0.0906, 0.3688, 0.6451], ["O", "2i", 0.1528, 0.7174, 0.1246], ["O", "2i", 0.3697, 0.385, 0.1274], ["O", "2i", 0.3815, 0.8392, 0.7958], ["O", "2i", 0.4451, 0.261, 0.4762]], "relaxed_in": "r²SCAN", "starting_structure": "a measured one from the Crystallography Open Database"}, "ground_state": {"method": "r²SCAN", "program": "our DFT code", "energy_above_hull_meV_per_atom": 23, "magnetic_order_without_4f_moments": "none"}, "notes_on_the_results": {"notes": ["Every transition is moved up by 1.11 eV, which makes the least direct gap 7.27 eV, as in HSE06. That is also its band gap.", "The transition across r²SCAN's least direct gap, at Γ, is weak: its Kane energy 2|p|²/m is 0.20 eV, as a mean over polarisations. The first transition at that point whose mean Kane energy is 1 eV or more lies 0.65 eV higher.", "Some polarisation reaches 1 per μm at 7.47 eV, and at 7.57 eV all of them do, a spread of 0.09 eV. The first polarisation lies at 18° from b and the last at 39° from c, 80° apart.", "Up to 14 eV, the mean ε₂, smoothed, has a peak of 4.9 at 9.6 eV.", "The remaining notes are on the crystal's structure and ground state.", "The crystal lies 23 meV per atom above another structure of this formula, one built by analogy with a form of ErBO₃, in space group C2/c."], "on_the_method": {"known_error": "We have no test with 4f electrons held in the core, and in our tests on 54 other crystals with direct gaps over 1.2 eV, it missed the refractive index measured below the gap by 3% on average."}}, "run_times": {"this_property": ["Our DFT code, HSE06 single point with band energies (20 atoms, 3×3×3 k-mesh, bands at 10 k-points): 2.5 min on 16 vCPUs (AMD EPYC).", "Our DFT code, r²SCAN single point with independent-particle optics, 2 runs (20 atoms, 80 k-points): 13 s (1 k-point for the optics, 58 empty bands) and 2.5 min (76 empty bands) on 16 vCPUs (AMD EPYC).", "Together these used 83 vCPU-minutes."]}}